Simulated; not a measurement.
{"formula": "Ba2Sr2P2O", "space_group": "I4/mmm", "property": "Seebeck coefficient against doping and temperature", "of": {"carriers": "holes"}, "method": {"name": "Boltzmann equation at a constant relaxation time, on HSE06's bands with spin–orbit coupling, as our own script fitted them to its levels and r²SCAN's", "program": "The DFT code and BoltzTraP2 26.3.1", "known_error": "In our tests on 16 doped crystals with gaps under 1 eV in r²SCAN, it missed 66 measured coefficients by 20 μV/K in the median, and nine in ten by under 70. Our checks add no k-points between the lines that a note describes, so a value can occasionally be off by several times what they show, above all where many bands cross near an edge, as in a supercell."}, "notes": ["Each mass is that of one parabolic band with as many holes and the same conductivity or Seebeck coefficient.", "The values without an axis are for grains of all orientations side by side.", "While one sign of carrier conducts, the coefficient depends on how the relaxation time changes with energy, and not on its length. The second set of values has scattering in proportion to the density of states, which in doped crystals missed measurements by more, nearly always falling short, and sometimes had the wrong sign.", "Doping only moves the Fermi level in the static crystal's bands, which is crude at 10²¹ per cm³. Phonon drag and polarons are left out, and whether the crystal can be so doped or so heated isn't calculated."], "caution": "The crystal's structure or ground state is in some doubt; see the notes after the results.", "values": {"net_doping_per_cm3": [1e+18, 1e+19, 1e+20, 1e+21], "seebeck_coefficient_microvolt_per_K": {"300 K": [412, 226, 106, 41], "600 K": [555, 361, 194, 95], "900 K": [651, 458, 273, 139]}, "seebeck_coefficient_with_scattering_by_density_of_states_microvolt_per_K": {"300 K": [338, 153, 36, -64], "600 K": [449, 255, 89, -24], "900 K": [523, 335, 150, 14]}, "seebeck_coefficient_by_axis_microvolt_per_K": {"a": {"300 K": [411, 226, 107, 38], "600 K": [554, 360, 194, 94], "900 K": [650, 457, 273, 138]}, "c": {"300 K": [417, 229, 96, 62], "600 K": [558, 364, 200, 106], "900 K": [658, 465, 281, 141]}}, "conductivity_over_relaxation_time_1e18_per_ohm_m_s": {"300 K": [0.065, 0.62, 5.3, 26], "600 K": [0.049, 0.49, 4.3, 23], "900 K": [0.034, 0.34, 3.2, 21]}, "conductivity_over_relaxation_time_by_axis_1e18_per_ohm_m_s": {"a": {"300 K": [0.089, 0.85, 7.3, 34], "600 K": [0.067, 0.66, 5.8, 32], "900 K": [0.047, 0.46, 4.3, 29]}, "c": {"300 K": [0.017, 0.17, 1.4, 8.5], "600 K": [0.013, 0.13, 1.2, 7.2], "900 K": [0.0096, 0.094, 0.88, 6.3]}}, "undoped_seebeck_coefficient_microvolt_per_K": {"600 K": -274, "900 K": -268}, "undoped_seebeck_coefficient_with_scattering_by_density_of_states_microvolt_per_K": {"600 K": -666, "900 K": -552}, "undoped_seebeck_coefficient_by_axis_microvolt_per_K": {"a": {"600 K": -266, "900 K": -267}, "c": {"600 K": -347, "900 K": -272}}, "undoped_conductivity_over_relaxation_time_1e18_per_ohm_m_s": {"600 K": 3.2e-05, "900 K": 0.0031}, "undoped_conductivity_over_relaxation_time_by_axis_1e18_per_ohm_m_s": {"a": {"600 K": 4.4e-05, "900 K": 0.0042}, "c": {"600 K": 9.6e-06, "900 K": 0.00088}}, "undoped_carriers_of_each_sign_per_cm3": {"600 K": 240000000000000.0, "900 K": 2.7e+16}, "fermi_level_below_the_valence_band_top_eV": {"300 K": [-0.06, 0.01, 0.12, 0.29], "600 K": [-0.19, -0.07, 0.07, 0.26], "900 K": [-0.37, -0.19, 0.0, 0.22]}, "conductivity_mass_in_electron_masses": {"300 K": [0.43, 0.45, 0.53, 1.1], "600 K": [0.57, 0.58, 0.66, 1.2], "900 K": [0.82, 0.83, 0.89, 1.3]}, "seebeck_mass_in_electron_masses": {"300 K": [0.53, 0.56, 0.83, 1.4], "600 K": [0.8, 0.82, 0.98, 1.7], "900 K": [1.2, 1.2, 1.3, 1.8]}, "highest_power_factor_over_relaxation_time_1e10_W_per_m_K2_s": {"300 K": 6.5, "600 K": 21, "900 K": 41}, "doping_at_that_power_factor_per_cm3": {"300 K": 2e+20, "600 K": 1e+21, "900 K": 1e+21}, "seebeck_coefficient_at_that_power_factor_microvolt_per_K": {"300 K": 82, "600 K": 95, "900 K": 139}, "with_a_coefficient_of_at_least_100_microvolt_per_K": {"highest_power_factor_over_relaxation_time_1e10_W_per_m_K2_s": {"300 K": 6.2, "600 K": 21}, "doping_at_that_power_factor_per_cm3": {"300 K": 1e+20, "600 K": 8e+20}, "seebeck_coefficient_at_that_power_factor_microvolt_per_K": {"300 K": 100, "600 K": 100}}, "gap_of_these_bands_eV": 1.19}, "structure": {"cell": {"a": 4.855, "c": 16.71}, "sites": [["Ba", "4e", 0, 0, 0.1734], ["Sr", "4c", 0, 0.5, 0], ["P", "4e", 0, 0, 0.3697], ["O", "2a", 0, 0, 0]], "relaxed_in": "r²SCAN+rVV10", "starting_structure": "a calculated one, made by putting other elements into a structure from the Materials Project or the Crystallography Open Database and relaxing it with the learned potential PET-OMat"}, "ground_state": {"method": "r²SCAN+rVV10", "program": "dft", "energy_above_hull_meV_per_atom": 0, "magnetic_order": "none"}, "notes_on_the_results": {"notes": ["The bands are r²SCAN's, corrected by a fit to HSE06's own levels at 42 k-points. Near the edges the fit misses a point that is left out of it by about 3 meV, on average.", "The bands have a gap of 1.19 eV, against a gap of 0.87 eV in r²SCAN with spin–orbit coupling.", "Within 0.3 eV of their top, the valence bands have maxima at the zone-boundary point k = (0, 0, 1) (one valley) and at the zone-boundary point k = (0, 0, 1) (one valley, 0.10 eV lower). Here k is in the reciprocal axes of the conventional cell. Valleys with a barrier of under 15 meV between them count as one. Where two bands cross, the interpolation can make the crossing look like a valley.", "The sums count the calculated bands' states within 1.2 eV of the band edges, with BoltzTraP2's limit on the Fermi function's argument (fd._FD_XMAX) set to 60. For the second set, our script finds the mean squared velocity at each energy in bins of 0.005 meV, on up to eight randomly shifted k-meshes.", "BoltzTraP2 interpolated the bands from 185 k-points that symmetry leaves distinct, and misses further points near the edges by about 3 meV. The crystal's lattice planes lie up to 8.4 Å apart, so each k-point near a band edge was put on a line of 12 across the zone, at right angles to those planes. As a check, the sums were repeated with lines of half as many, and with a Fourier series that is smoother from one line to the next, each time with other random shifts. That changes the given tables of Seebeck coefficients and conductivities by 4% or less, with a coefficient's size taken as at least 86 μV/K and at most 500.", "The undoped values hang on the gap, and the coefficient above all on the assumption that electrons and holes have the same relaxation time. At 600 and 900 K they hold only for a perfect crystal, since a real one's defects can outnumber so few carriers. At 300 K so few carriers cross the gap that they aren't given.", "The highest power factor is sought among the dopings of 10¹⁷ to 10²¹ per cm³ that give the coefficient the carriers' own sign, and leave the Fermi level within 0.5 eV of the gap. At 600 and 900 K it is still rising at one of those limits. At 300 and 600 K its coefficient is under 100 μV/K in size, so the carriers' own conduction of heat would leave a poor thermoelectric.", "The remaining notes are on the crystal's structure and ground state.", "At its size, the gap in r²SCAN+rVV10 is typically 20 to 40% too narrow, by our tests, and can be under half the real one."]}, "run_times": {"this_property": ["r²SCAN single point, 2 runs (7 atoms): 6 s (75 k-points) and 12 s (243 k-points) on 4 vCPUs (AMD EPYC).", "r²SCAN single point with band energies, 2 runs (7 atoms, 75 k-points): 7 s (bands at 3 k-points) and 12 s (bands at 39 k-points) on 4 vCPUs (AMD EPYC).", "r²SCAN+SOC single point with band energies, 3 runs (7 atoms, 75 k-points): from 7 s (bands at 23 k-points) to 12 s (bands at 51 k-points) on 16 vCPUs (AMD EPYC), summing to 29 s.", "r²SCAN+SOC single point with band energies, 2 runs (7 atoms, 75 k-points): 13 s (bands at 12 k-points) and 15 s (bands at 9 k-points) on 4 vCPUs (AMD EPYC).", "Gaussian-process model of a hybrid's correction to the bands, 3 runs: 1 s each on 4 vCPUs (Intel Xeon), summing to 3 s.", "HSE06+SOC single point with band energies, 2 runs (7 atoms, 75 k-points, light settings): 64 s (bands at 18 k-points) and 64 s (bands at 12 k-points) on 16 vCPUs (AMD EPYC).", "r²SCAN+SOC single point with band energies (7 atoms, 75 k-points, bands at 110 k-points): 15 s on 16 vCPUs (Intel Xeon).", "BoltzTraP2, band interpolation and Boltzmann transport, 3 runs (7 atoms, 7 bands): from 9 s (129 irreducible k-points) to 14 s (185 irreducible k-points) on 4 vCPUs (AMD EPYC), summing to 33 s.", "BoltzTraP2, band interpolation and search for valleys (7 atoms, 7 bands, 81 irreducible k-points): 3 s on 4 vCPUs (AMD EPYC).", "Together these used 53 vCPU-minutes."]}}